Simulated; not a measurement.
{"formula": "SrNi2Zn", "space_group": "R-3m", "property": "Bader charges", "method": {"name": "r²SCAN, with Bader's analysis of the density", "program": "our DFT code", "known_error": "In our tests on over 100 crystals, our DFT code's and VASP's mean charges of an element differed by 0.01 e in the median, and by about 0.3 e at most, in perchlorates, where our DFT code's match a calculation with all the electrons."}, "notes": ["A Bader charge is not an oxidation state: in a salt it's usually smaller, and in an alloy it also counts how the atoms share the space.", "Our own script averages the atoms' charges, and gives any maximum of the density on a bond between two like atoms of a non-metal or metalloid to those atoms.", "Electrons between the atoms, as in an electride, count as an atom's unless the density has a maximum there."], "values": {"mean_charges_e": {"Sr": 1.32, "Ni": -0.58, "Zn": -0.17}, "mean_basin_volumes_Å3": {"Sr": 21.0, "Ni": 18.7, "Zn": 18.6}}, "structure": {"cell": {"a": 4.143, "c": 15.549}, "sites": [["Sr", "3a", 0, 0, 0], ["Ni", "6c", 0, 0, 0.1839], ["Zn", "3b", 0, 0, 0.5]], "relaxed_in": "r²SCAN", "starting_structure": "a calculated one from the Open Quantum Materials Database"}, "ground_state": {"method": "r²SCAN", "program": "our DFT code", "energy_above_hull_meV_per_atom": 0, "magnetic_order": "none"}, "run_times": {"this_property": ["Our DFT code, r²SCAN single point with Bader charges (4 atoms, 3,125 k-points): 18 s on 4 vCPUs (AMD EPYC)."]}}